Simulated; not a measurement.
{"material": "Rh(001) on SnO₂(110) (rutile structure)", "family": "metal films on oxides and halides", "design": {"metal": "Rh(001)", "substrate": "SnO2(110)"}, "interface": "Rh(001) on SnO₂(110) (rutile structure)", "metal_structure": "fcc", "model": "A clean film on a clean face, at 0 K. It is strained to a common cell with at least six of its atoms to a layer, and never to a smaller one or a multiple of that, even where the two lattices match, so it usually meets the face at many different sites. The work of adhesion is the work to part them, or twice the metal's surface energy if that is less. The contact angle follows from it by the Young–Dupré equation.", "method": "r²SCAN+rVV10 with PAW at 450 eV, in the DFT code. The learned potential PET-MAD searched for the face's reconstruction and the film's placing, and DFT relaxed the lowest that it found, with the ceramic's lower half held and the film's outer layers rigid. There is no dipole correction. Each material's crystal and surface energy, and an insulator's band edges, were calculated once beforehand, and aren't among this design's timed runs.", "check_against_measurements": {"summary": "The work of adhesion was compared with published wetting, mostly read at second hand (Harding 1970, Ogino 1973, Li 1992, Gladkikh 2015, and others). Nearly all is of liquid drops, whose works were divided by 0.78, the median ratio of the liquids' measured tensions to the calculated surface energies. On 46 pairs, changes were 0.73 J/m² off, against 0.84 for predicting none, but changes of substrate alone were no better than predicting none, and Fe, Co and Ni on silica came out about 1 J/m² too low. So the least change is supported only for a change of metal. A single contact angle, fitted to all pairs, does better, at 0.60. Pairs that reacted in the laboratory were left out, though some are allowed here, such as Ti on MgO. The angle was not scored, and the height and the barrier are unchecked. Three pairs that were found later, on Y₂O₃ and BaTiO₃, were missed by 0.4 to 0.6 J/m², and leave those figures nearly as they are. Only 16 of the listed crystals were compared, so the rest are unchecked, as are films of Sb, Bi and compounds.", "properties": {"work of adhesion": {"bar": "missed, with an error in a change of 0.73 J/m² where at most 0.45 was allowed, and 73% of signs right where 80% were needed", "least_change_taken_as_resolved": "0.8 J/m²"}}, "failed": {"a work of adhesion's change between two substrates": "an error in a change of 0.68 J/m², against a bar of 0.45 and 0.60 for predicting no change"}}, "known_limit": "The work to part is the strained film's, while the metal's surface energy is the unstrained one. The contact angle, the cap on the work of adhesion and any interface energy therefore mix the two, and may be biased where the strain changes the film's area by over 5%, as it does in this cell. The size of that bias wasn't calculated.", "warnings": ["A barrier below about 1 eV may be no barrier at all, since r²SCAN's Fermi level stops near its own conduction edge, which lies up to 0.8 eV below HSE06's."], "work_of_adhesion_J_per_m2": 1.99, "work_to_part_J_per_m2": 1.99, "work_to_part_before_sides_relax_J_per_m2": 3.01, "work_to_part_by_PET_MAD_J_per_m2": 1.28, "contact_angle_degrees": 111, "metal_surface_energy_J_per_m2": 3.08, "ceramic_surface_energy_mean_of_both_faces_J_per_m2": 1.61, "first_layer_above_highest_ceramic_atom_angstrom": 1.62, "first_layer_to_nearest_ceramic_atom": {"Rh–O": {"least_angstrom": 2.03, "mean_angstrom": 2.57}, "Rh–Sn": {"least_angstrom": 2.74, "mean_angstrom": 3.19}}, "in_the_top_angstrom_of_a_cell_of_the_bare_face": "1 O", "area_angstrom2": 85.8, "film_principal_strains": [-0.0172, -0.0636], "angle_as_laid_between_film_shortest_in_plane_bond_and_face_shortest_repeat_degrees": 11.9, "k_mesh": [3, 3, 1], "electron_barrier_with_HSE06_edges_eV": 0.14, "ceramic_HSE06_gap_on_its_mesh_eV": 2.92, "barrier_range_over_the_middle_atoms_eV": 1.36, "barrier_definition": "The bulk's HSE06 conduction edge, lined up on the electrostatic potential at the slab's middle atoms, less the slab's r²SCAN+rVV10 Fermi level. The range is the span of those atoms' line-ups. That span is between single sites of a thin, relaxed slab, and isn't the mean's error. In 173 test designs the innermost atoms alone moved the mean by at most about 0.25 eV.", "bulk_HSE06_and_r2SCAN_edges_seconds_on_16_CPUs": 33, "structure_relaxed_by_PET_MAD": {"cell_angstrom": [[-6.712, 6.395, 0.0], [-6.712, -6.395, 0.0], [0.0, 0.0, 27.884]], "elements": ["O", "O", "O", "O", "Sn", "Sn", "Sn", "Sn", "Sn", "Sn", "Sn", "Sn", "O", "O", "O", "O", "O", "O", "O", "O", "O", "O", "O", "O", "O", "O", "O", "O", "Sn", "Sn", "Sn", "Sn", "Sn", "Sn", "Sn", "Sn", "O", "O", "O", "O", "O", "O", "O", "O", "O", "O", "O", "O", "O", "O", "O", "O", "Sn", "Sn", "Sn", "Sn", "Sn", "Sn", "Sn", "Sn", "O", "O", "O", "O", "O", "O", "O", "O", "O", "O", "O", "O", "Rh", "Rh", "Rh", "Rh", "Rh", "Rh", "Rh", "Rh", "Rh", "Rh", "Rh", "Rh", "Rh", "Rh", "Rh", "Rh", "Rh", "Rh", "Rh", "Rh", "Rh", "Rh", "Rh", "Rh", "Rh", "Rh", "Rh", "Rh", "Rh", "Rh", "Rh", "Rh", "Rh", "Rh", "Rh", "Rh", "Rh", "Rh", "Rh", "Rh", "Rh", "Rh", "Rh", "Rh", "Rh", "Rh", "Rh", "Rh", "Rh", "Rh", "Rh", "Rh"], "positions_angstrom": [[-3.357, 3.197, 5.5], [-3.357, 0.0, 5.5], [-10.069, 0.0, 5.5], [-3.357, -3.197, 5.5], [-6.712, -3.198, 6.886], [-0.0, -0.0, 6.886], [-6.712, -0.0, 6.886], [-6.712, 3.197, 6.886], [-10.068, -1.599, 6.672], [-3.356, 1.599, 6.672], [-10.068, 1.599, 6.672], [-3.356, -1.599, 6.672], [-5.468, 4.796, 6.657], [-5.468, 1.598, 6.657], [-5.468, -4.796, 6.657], [-5.468, -1.599, 6.657], [-7.956, -1.599, 6.657], [-7.956, -4.796, 6.657], [-7.956, 1.598, 6.657], [-7.956, 4.796, 6.657], [-10.067, -3.198, 8.12], [-3.355, -0.0, 8.12], [-10.067, -0.0, 8.12], [-10.067, 3.197, 8.12], [-6.712, -3.197, 8.879], [-0.0, -0.0, 8.879], [-6.712, 0.0, 8.879], [-6.712, 3.197, 8.879], [-3.356, 3.197, 10.178], [-3.356, 0.0, 10.178], [-10.068, -0.0, 10.178], [-3.356, -3.197, 10.178], [-6.712, -1.599, 10.178], [-6.712, -4.796, 10.178], [-6.712, 1.599, 10.178], [-6.712, 4.796, 10.178], [-8.764, -1.599, 10.178], [-2.052, 1.599, 10.178], [-8.764, 1.599, 10.178], [-2.052, -1.599, 10.178], [-11.371, -1.599, 10.178], [-4.66, 1.599, 10.178], [-11.371, 1.599, 10.178], [-4.66, -1.599, 10.178], [-6.696, -3.182, 11.518], [-0.005, -0.003, 11.522], [-6.698, 0.002, 11.539], [-6.687, 3.183, 11.532], [-3.401, 3.194, 12.222], [-3.461, -0.003, 12.215], [-10.025, -0.005, 12.208], [-3.408, -3.186, 12.222], [-6.727, -3.222, 13.578], [-0.035, 0.001, 13.648], [-6.758, 0.005, 13.614], [-6.711, 3.234, 13.618], [-10.069, -1.589, 13.481], [-3.374, 1.589, 13.477], [-10.087, 1.594, 13.45], [-3.378, -1.6, 13.48], [-5.386, 4.836, 13.488], [-5.408, 1.584, 13.705], [-5.404, -4.82, 13.455], [-5.424, -1.596, 13.667], [-8.033, -1.612, 13.512], [-8.063, -4.811, 13.404], [-8.039, 1.65, 13.5], [-8.058, 4.793, 13.436], [-3.337, 3.219, 14.802], [-3.318, -0.045, 14.8], [-9.97, 0.049, 14.805], [-3.405, -3.241, 14.839], [-13.548, -0.044, 16.431], [-16.112, -0.79, 16.635], [-8.828, 2.941, 16.506], [-11.357, 2.946, 16.572], [-13.719, 2.449, 16.125], [-16.187, 1.784, 16.585], [-18.804, 1.652, 16.449], [-12.194, 5.444, 16.465], [-14.717, 4.636, 16.591], [-17.35, 4.082, 16.627], [-13.251, -2.501, 16.269], [-14.462, 7.051, 16.14], [-10.895, 0.302, 16.61], [-12.023, -1.184, 18.462], [-14.586, -1.687, 18.496], [-7.258, 2.276, 18.395], [-9.862, 1.769, 18.549], [-12.436, 1.293, 18.458], [-15.024, 0.782, 18.549], [-17.666, 0.313, 18.473], [-10.424, 4.247, 18.582], [-12.993, 3.739, 18.449], [-15.568, 3.234, 18.588], [-18.163, 2.76, 18.648], [-13.571, 6.201, 18.507], [-16.134, 5.695, 18.521], [-13.523, -0.198, 20.49], [-16.105, -0.69, 20.49], [-8.877, 3.245, 20.49], [-11.458, 2.754, 20.49], [-14.04, 2.262, 20.49], [-16.621, 1.77, 20.49], [-19.203, 1.278, 20.49], [-11.975, 5.213, 20.49], [-14.556, 4.721, 20.49], [-17.138, 4.229, 20.49], [-13.007, -2.658, 20.49], [-15.072, 7.181, 20.49], [-10.942, 0.294, 20.49], [-11.975, -1.182, 22.384], [-14.556, -1.674, 22.384], [-7.328, 2.262, 22.384], [-9.909, 1.77, 22.384], [-12.491, 1.278, 22.384], [-15.072, 0.786, 22.384], [-17.654, 0.294, 22.384], [-10.426, 4.229, 22.384], [-13.007, 3.737, 22.384], [-15.589, 3.246, 22.384], [-18.17, 2.754, 22.384], [-13.524, 6.197, 22.384], [-16.105, 5.705, 22.384]]}, "structure_relaxed_by_DFT": {"cell_angstrom": [[-6.712, 6.395, 0.0], [-6.712, -6.395, 0.0], [0.0, 0.0, 27.884]], "elements": ["O", "O", "O", "O", "Sn", "Sn", "Sn", "Sn", "Sn", "Sn", "Sn", "Sn", "O", "O", "O", "O", "O", "O", "O", "O", "O", "O", "O", "O", "O", "O", "O", "O", "Sn", "Sn", "Sn", "Sn", "Sn", "Sn", "Sn", "Sn", "O", "O", "O", "O", "O", "O", "O", "O", "O", "O", "O", "O", "O", "O", "O", "O", "Sn", "Sn", "Sn", "Sn", "Sn", "Sn", "Sn", "Sn", "O", "O", "O", "O", "O", "O", "O", "O", "O", "O", "O", "O", "Rh", "Rh", "Rh", "Rh", "Rh", "Rh", "Rh", "Rh", "Rh", "Rh", "Rh", "Rh", "Rh", "Rh", "Rh", "Rh", "Rh", "Rh", "Rh", "Rh", "Rh", "Rh", "Rh", "Rh", "Rh", "Rh", "Rh", "Rh", "Rh", "Rh", "Rh", "Rh", "Rh", "Rh", "Rh", "Rh", "Rh", "Rh", "Rh", "Rh", "Rh", "Rh", "Rh", "Rh", "Rh", "Rh", "Rh", "Rh", "Rh", "Rh", "Rh", "Rh"], "positions_angstrom": [[-3.357, 3.197, 5.5], [-3.357, 0.0, 5.5], [-10.069, 0.0, 5.5], [-3.357, -3.197, 5.5], [-6.712, -3.198, 6.886], [-0.0, -0.0, 6.886], [-6.712, -0.0, 6.886], [-6.712, 3.197, 6.886], [-10.068, -1.599, 6.672], [-3.356, 1.599, 6.672], [-10.068, 1.599, 6.672], [-3.356, -1.599, 6.672], [-5.468, 4.796, 6.657], [-5.468, 1.598, 6.657], [-5.468, -4.796, 6.657], [-5.468, -1.599, 6.657], [-7.956, -1.599, 6.657], [-7.956, -4.796, 6.657], [-7.956, 1.598, 6.657], [-7.956, 4.796, 6.657], [-10.067, -3.198, 8.12], [-3.355, -0.0, 8.12], [-10.067, -0.0, 8.12], [-10.067, 3.197, 8.12], [-6.712, -3.197, 8.879], [-0.0, 0.0, 8.879], [-6.712, 0.0, 8.879], [-6.712, 3.197, 8.879], [-3.356, 3.197, 10.178], [-3.356, 0.0, 10.178], [-10.068, 0.0, 10.178], [-3.356, -3.197, 10.178], [-6.712, -1.599, 10.178], [-6.712, -4.796, 10.178], [-6.712, 1.599, 10.178], [-6.712, 4.796, 10.178], [-8.764, -1.599, 10.178], [-2.052, 1.599, 10.178], [-8.764, 1.599, 10.178], [-2.052, -1.599, 10.178], [-11.371, -1.599, 10.178], [-4.66, 1.599, 10.178], [-11.371, 1.599, 10.178], [-4.66, -1.599, 10.178], [-6.696, -3.184, 11.521], [-0.003, 0.0, 11.502], [-6.703, -0.006, 11.515], [-6.677, 3.194, 11.508], [-3.389, 3.192, 12.205], [-3.452, -0.015, 12.196], [-10.033, -0.013, 12.195], [-3.446, -3.158, 12.194], [-6.743, -3.241, 13.651], [-0.031, -0.006, 13.64], [-6.788, 0.02, 13.593], [-6.695, 3.238, 13.645], [-10.062, -1.603, 13.468], [-3.385, 1.583, 13.442], [-10.087, 1.619, 13.387], [-3.386, -1.596, 13.473], [-5.361, 4.834, 13.469], [-5.414, 1.573, 13.619], [-5.394, -4.811, 13.473], [-5.441, -1.586, 13.74], [-8.042, -1.631, 13.512], [-8.076, -4.82, 13.423], [-8.049, 1.687, 13.399], [-8.065, 4.786, 13.44], [-3.347, 3.174, 14.798], [-3.382, -0.027, 14.785], [-9.868, 0.098, 14.772], [-3.374, -3.242, 14.817], [-13.432, -0.168, 16.371], [-15.949, -0.693, 16.535], [-8.751, 3.154, 16.455], [-11.384, 2.793, 16.457], [-13.878, 2.317, 16.323], [-16.47, 1.796, 16.561], [-19.142, 1.324, 16.498], [-11.908, 5.253, 16.481], [-14.489, 4.71, 16.541], [-17.116, 4.238, 16.563], [-12.989, -2.64, 16.364], [-14.796, 7.063, 15.972], [-10.905, 0.306, 16.508], [-11.915, -1.172, 18.417], [-14.488, -1.654, 18.399], [-7.274, 2.283, 18.405], [-9.824, 1.78, 18.444], [-12.39, 1.291, 18.386], [-14.955, 0.814, 18.43], [-17.578, 0.32, 18.415], [-10.34, 4.246, 18.43], [-12.92, 3.746, 18.398], [-15.498, 3.261, 18.46], [-18.131, 2.763, 18.453], [-13.458, 6.226, 18.422], [-16.024, 5.728, 18.419], [-13.448, -0.18, 20.4], [-16.029, -0.672, 20.4], [-8.801, 3.264, 20.4], [-11.382, 2.772, 20.4], [-13.964, 2.28, 20.4], [-16.545, 1.788, 20.4], [-19.127, 1.296, 20.4], [-11.899, 5.232, 20.4], [-14.48, 4.74, 20.4], [-17.062, 4.248, 20.4], [-12.931, -2.639, 20.4], [-14.996, 7.199, 20.4], [-10.866, 0.312, 20.4], [-11.899, -1.163, 22.294], [-14.48, -1.655, 22.294], [-7.252, 2.28, 22.294], [-9.834, 1.788, 22.294], [-12.415, 1.296, 22.294], [-14.996, 0.804, 22.294], [-17.578, 0.312, 22.294], [-10.35, 4.248, 22.294], [-12.931, 3.756, 22.294], [-15.513, 3.264, 22.294], [-18.094, 2.772, 22.294], [-13.448, 6.215, 22.294], [-16.029, 5.723, 22.294]]}, "run_times": ["search of a film's placings with PET-MAD (124 atoms): 171 s on 16 vCPUs (AMD EPYC).", "r²SCAN+rVV10 relaxation of a slab, 5 runs (52 to 124 atoms): 37 to 1,629 s each on 16 vCPUs (AMD EPYC, Intel Xeon).", "r²SCAN+rVV10 levels of a slab (124 atoms): 88 s on 16 vCPUs (AMD EPYC)."]}